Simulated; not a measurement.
{"formula": "Y3Ga5O12", "space_group": "Ia-3d", "property": "relaxed structure and ground state", "method": {"name": "LDA", "program": "dft", "in_general": "The crystal is relaxed with density functional theory in a plane-wave PAW code, using LDA, the local density approximation, with spin. DFT starts from a learned potential's guess (PET-MAD or PET-OMat) where that lies near the starting structure, and from the starting structure too where the guess goes far. A few collinear magnetic orders are tried wherever a moment survives, and the relaxation keeps the starting symmetry unless such an order lowers it. All this is at 0 K, for perfectly ordered crystals, without zero-point energy, spin–orbit coupling, a Hubbard U or long-range dispersion forces.", "caveats": ["Its PAW files were made for PBE, and in tests two programs' LDA formation energies typically differed by 0.01 eV per atom, and by 0.02 in oxides."]}, "structure": {"cell": {"a": 12.136}, "sites": [["Y", "24c", 0.125, 0, 0.25], ["Ga", "16a", 0, 0, 0], ["Ga", "24d", 0.375, 0, 0.25], ["O", "96h", 0.0273, 0.0565, 0.6499]], "relaxed_in": "LDA", "starting_structure": "a measured one from the Crystallography Open Database", "before_relaxation": {"space_group": "Ia-3d", "cell": {"a": 12.273}, "sites": [["Y", "24c", 0.125, 0, 0.25], ["Ga", "16a", 0, 0, 0], ["Ga", "24d", 0.375, 0, 0.25], ["O", "96h", 0.0274, 0.0546, 0.6493]]}}, "values": {"volume_Å3_per_atom": 11.17, "density_g_per_cm3": 6.0, "formation_energy_eV_per_atom": -2.906, "band_gap_eV": 3.73, "least_direct_gap_eV": 3.73, "magnetic_order": "none"}, "measured": ["Measured at an unlisted temperature: a = 12.273 Å (Nakatsuka et al., Acta Crystallographica B, 1995; COD 2101373). The relaxed volume is 3.3% smaller. In the measured cell, the relaxed fractional coordinates put every atom within 0.03 Å of its measured place."], "notes_on_the_results": {"notes": ["Relaxed Y₃Ga₅O₁₂: space group Ia-3d, 80 atoms in the primitive cell, 11.17 Å³ per atom, 6.00 g/cm³", "Neighbours: Y has 8 O (4 at 2.32 and 4 at 2.39 Å). Ga1 has 6 O at 1.97 Å [GaO₆ octahedron, angles 84 to 96°]. Ga2 has 4 O at 1.83 Å [GaO₄ tetrahedron, angles 99 to 115°]. O has 2 Ga at 1.83 and 1.97 Å (126° apart) and 2 Y at 2.32 and 2.39 Å. The shortest Y–Ga distance is 3.03 Å, Ga–Ga 3.39 Å and Y–Y 3.72 Å.", "Formation energy: −2.906 eV per atom, from hcp Y (space group P6_3/mmc), α-Ga (space group Cmce) and O₂ molecules.", "Magnetism: no moments survive from a start with parallel spins.", "Band gap (LDA): 3.73 eV, direct, at Γ."]}, "run_times": {"this_calculation": ["The learned potential PET-MAD, first guess at the structure, which DFT may not use (80 atoms): 13 s on 4 vCPUs (AMD EPYC).", "LDA single point, 2 runs (80 atoms): 10 s (4×4×4 k-mesh) and 39 s (3×3×3 k-mesh, spin-polarised) on 16 vCPUs.", "LDA relaxation (80 atoms, 3×3×3 k-mesh, 5 steps): 94 s on 16 vCPUs (AMD EPYC).", "LDA single point with band energies, 2 runs (80 atoms, 3×3×3 k-mesh): 11 s (bands at 2 k-points) and 16 s (bands at 8 k-points) on 16 vCPUs (AMD EPYC).", "Together these used 46 vCPU-minutes."]}}